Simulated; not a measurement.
{"reaction": "BaCp2 + H2O → BaCp(OH) + CpH", "what": "Exchange of Cp in bis(cyclopentadienyl)barium with H2O, in the gas", "ligands": {"Cp": "cyclopentadienyl", "OH": "hydroxo"}, "about": "Each species is calculated as one uncharged molecule in vacuum, in its lowest form found, whatever its form in a real solid, liquid or vapour. Molecules are chosen to fill series, and some have never been made.", "series": ["Exchange of Cp in MCp2 with H2O, in the gas", "Exchange of X in BaX2 with H2O, in the gas"], "method": {"program": "The DFT code, in Gaussian basis sets, with all electrons and scalar relativity (X2C).", "structures": "Shapes, conformers and spins were searched with the learned potential OrbMol-v2. The lowest few of each spin were then relaxed in PBE0-D3(BJ), which also gave the harmonic vibrations. That used x2c-TZVPPall on C and H, and the energies' basis on other atoms.", "energies": "Single points on those structures, each with a search for lower electronic states, in x2c-TZVPPall (quadruple zeta from K on) with added diffuse functions, and with no counterpoise correction. Open shells are unrestricted, and so is a singlet where that lowers it. Each species has the spin that is lowest in ωB97M-V, which is the main method. ωB97M(2) is a double hybrid.", "CCSD(T)": "On restricted Hartree–Fock orbitals, in x2c-TZVPPall, plus MP2's change on going to x2c-QZVPPall with added diffuse functions. Hf to Hg instead have cc-pwCVTZ-PP and cc-pwCVQZ-PP, with core potentials. The valence is correlated, with any shells just under it, and the rest is frozen. It isn't extrapolated to a complete basis.", "thermal_terms": "An ideal gas at 1 bar, of rigid rotors with PBE0-D3(BJ)'s unscaled harmonic vibrations. The entropy of modes under about 100 cm⁻¹ is damped by Grimme's formula. Only one conformer counts, so entropies and free energies of floppy molecules are rough. All the methods share these terms, and the spin–orbit shift.", "charges_and_bond_orders": "Intrinsic charges and spin populations come from the DFT code's own form of intrinsic atomic orbitals, and bond orders are Wiberg–Mayer indices in similar orbitals.", "spin_orbit_coupling": "Its shift is that of self-consistent two-component PBE0, in a triple-zeta basis with spin–orbit core potentials on heavy atoms. A light degenerate radical has its first-order lowering instead, and a free F, Cl or Br atom has its hydride's shift plus that lowering (an atom's from the DFT code's built-in PBE atom)."}, "check_against_measurements": "This reaction counts as unchecked, as the check had too few cases like it. On 30 measured exchange enthalpies (nearly all the mean, per ligand, of replacing all of a centre's halides, methyls or hydrides with HF or water), ωB97M-V is off by a mean of 5 kJ/mol (11%), and passes the marks that were set beforehand.", "check_of_the_search": "Of 139 random reactions that were searched again, with 2.5 times the effort and other random starts, 0 of 263 species and 2 of 32 saddles came out over 4 kJ/mol lower. The largest fall in a barrier was 41 kJ/mol (13%). The reaction enthalpies moved by a mean of 0.1 kJ/mol (0.04%). That leaves out 1 whose repeat hadn't ended.", "products_less_reactants": {"enthalpy_at_298_K_kJ_per_mol": {"ωB97M-V": 65.6, "PBE0-D3(BJ)": 68.7, "r²SCAN-D4": 63.7, "ωB97M(2)": 69.5, "CCSD(T)": 66.7}, "agreement": "The 5 values agree on its sign. They span 6 kJ/mol, or 9% of ωB97M-V's.", "its_parts_kJ_per_mol": {"ωB97M-V electronic energy": 68.1, "spin–orbit shift": 0.0, "PBE0-D3(BJ) zero-point energy": 0.9, "heating to 298 K": -3.3}, "PBE0-D3(BJ)_entropy_at_298_K_J_per_mol_K": 33, "ωB97M-V_Gibbs_energy_at_1_bar_kJ_per_mol": {"298 K": 56, "500 K": 48, "700 K": 41}, "D3(BJ)_dispersion's_part_of_PBE0's_value_kJ_per_mol": 6.5}, "barrier": {"path": "One step, in the reactant's spin, in which one molecule of the co-reactant binds to the centre, and passes a hydrogen to the leaving ligand's donor atom. No other mechanism was searched, and one may be faster. Any complex of the two reactants isn't calculated here. Where a Lewis acid meets a base such as NH3 or H2O, the barrier from their complex can be higher by 100 kJ/mol or more.", "search": "It's the lowest found in 24 tries with the learned potential OrbMol-v2, refined in PBE0-D3(BJ). Only the potential's own saddle, which lies close by, was followed downhill to both sides.", "check_against_measurements": "This kind of step is unchecked, as the check had no such case. A check on 9 measured activation energies (of β-hydride elimination from alkyls of B, Al and Ga, and of the decay of SiH4, Si2H6 and GeH4) missed its marks, as only 5 gave a saddle in PBE0. With ωB97M-V added for such saddles, 9 of the same cases give one, and ωB97M-V is off by a mean of 10 kJ/mol (6.3%), and most on Si2H6, whose saddle lies under its products. Its changes between like molecules are 83% off, and too few are clear for a verdict.", "notes": ["In enthalpy the saddle lies below the separate products, so parting those takes more than this barrier."], "from_the_separate_reactants_to_the_saddle_without_tunnelling": {"enthalpy_at_298_K_kJ_per_mol": {"ωB97M-V": 24.8, "PBE0-D3(BJ)": 20.1, "r²SCAN-D4": 6.5, "ωB97M(2)": 26.5, "CCSD(T)": 27.1}, "agreement": "The 5 values agree on its sign. They span 21 kJ/mol, or 83% of ωB97M-V's.", "its_parts_kJ_per_mol": {"ωB97M-V electronic energy": 34.5, "spin–orbit shift": 0.1, "PBE0-D3(BJ) zero-point energy": -5.8, "heating to 298 K": -3.9}, "PBE0-D3(BJ)_entropy_at_298_K_J_per_mol_K": -146, "ωB97M-V_Gibbs_energy_at_1_bar_kJ_per_mol": {"298 K": 68, "500 K": 99, "700 K": 129}, "D3(BJ)_dispersion's_part_of_PBE0's_value_kJ_per_mol": -7.9}, "saddle_in_PBE0-D3(BJ)": {"imaginary_wavenumber_cm⁻¹": 679, "breaking": [{"bond": "O–H", "length_Å": 1.435, "order": 0.29}, {"bond": "Ba–C", "length_Å": 3.169, "order": 0.0}], "forming": [{"bond": "C–H", "length_Å": 1.27, "order": 0.56}, {"bond": "Ba–O", "length_Å": 2.44, "order": 0.17}], "moving_hydrogen's_intrinsic_charge_e": 0.25, "centre's_intrinsic_charge_e": 1.92, "atoms_Å": "Ba 0.000 0.000 0.000; C -0.048 1.558 -2.759; C 0.623 0.309 -3.106; C 1.854 0.280 -2.510; C 2.054 1.524 -1.813; C 0.942 2.302 -1.988; H -0.610 2.082 -3.533; H 0.191 -0.472 -3.717; H 2.564 -0.535 -2.547; H 2.937 1.787 -1.247; H 0.796 3.302 -1.602; C 1.821 -2.116 0.994; C 0.690 -2.192 1.833; C 0.682 -1.048 2.657; C 1.808 -0.266 2.325; C 2.511 -0.928 1.300; H 2.128 -2.861 0.273; H -0.017 -3.009 1.875; H -0.032 -0.834 3.441; H 2.106 0.655 2.808; H 3.437 -0.597 0.849; O -2.016 0.906 -1.033; H -1.037 1.295 -2.006; H -2.876 1.206 -1.323"}}, "rates": {"method": "Transition-state theory for this one path, with no tunnelling or recrossing, for a free precursor molecule in 100 Pa of the co-reactant. It's capped where the step or its reverse would outrun the collisions of hard spheres 5 Å across. Where the two bind by over about 90 kJ/mol, most of the precursor can be held as their complex, and reacts more slowly than this. It's the forward rate alone, in the high-pressure limit, so a small molecule at a reactor's pressure can be far slower, and a surface far faster. The rates aren't checked against measurements, and an error of 10 kJ/mol changes one 8-fold at 300 °C. The methods share their entropies, whose error can be tenfold too, and isn't in the spread.", "200 °C": {"log10_of_the_rate_per_s": {"ωB97M-V": -0.5, "PBE0-D3(BJ)": 0.0, "r²SCAN-D4": 1.5, "ωB97M(2)": -0.7, "CCSD(T)": -0.7}, "spread_across_methods_in_powers_of_ten": 2.2, "in_ωB97M-V": {"set_by": "the saddle", "ΔH_kJ_per_mol": 25, "log10_of_the_prefactor_of_exp(−ΔH/RT)_per_s": 2.3}}, "300 °C": {"log10_of_the_rate_per_s": {"ωB97M-V": 0.0, "PBE0-D3(BJ)": 0.5, "r²SCAN-D4": 1.7, "ωB97M(2)": -0.1, "CCSD(T)": -0.2}, "spread_across_methods_in_powers_of_ten": 1.9, "in_ωB97M-V": {"set_by": "the saddle", "ΔH_kJ_per_mol": 26, "log10_of_the_prefactor_of_exp(−ΔH/RT)_per_s": 2.4}}, "400 °C": {"log10_of_the_rate_per_s": {"ωB97M-V": 0.4, "PBE0-D3(BJ)": 0.8, "r²SCAN-D4": 1.8, "ωB97M(2)": 0.3, "CCSD(T)": 0.3}, "spread_across_methods_in_powers_of_ten": 1.6, "in_ωB97M-V": {"set_by": "the saddle", "ΔH_kJ_per_mol": 27, "log10_of_the_prefactor_of_exp(−ΔH/RT)_per_s": 2.5}}}, "species": [{"species": "BaCp2", "name": "bis(cyclopentadienyl)barium", "formula": "C10H10Ba", "spin": "singlet", "starts_relaxed": {"by the learned potential": 32, "by DFT, until clearly higher": 1}, "in_PBE0-D3(BJ)": {"bonds_to_the_centre": [{"ligand": "Cp", "count": 2, "binds": "by 5 of its 5 possible donor atoms", "distances_Å": {"Ba–C": [2.908, 2.924, 2.927, 2.953, 2.955]}, "sum_of_those_bonds'_orders": 0.38, "ligand's_intrinsic_charge_e": -0.96}], "angles_degrees": {"Cp–Ba–Cp": [137]}, "centre's_charge_e": {"intrinsic": 1.93, "Bader": 1.46}, "dipole_moment_D": 4.17, "highest_filled_level_eV": -5.87, "orbital_gap_eV": 4.83, "zero_point_energy_kJ_per_mol": 433.9, "entropy_at_298_K_J_per_mol_K": 444, "strongest_harmonic_infrared_bands_[cm⁻¹,km/mol]": [[229, 72], [765, 415], [774, 37], [1035, 87], [3226, 56]], "atoms_Å": "Ba 0.000 0.000 0.000; C -0.089 1.972 -2.199; C 0.061 0.737 -2.859; C 1.353 0.248 -2.580; C 2.002 1.182 -1.748; C 1.111 2.247 -1.511; H -0.953 2.621 -2.252; H -0.668 0.271 -3.509; H 1.788 -0.662 -2.971; H 3.016 1.109 -1.381; H 1.327 3.140 -0.940; C 1.534 -2.020 1.454; C 0.280 -2.062 2.096; C 0.124 -0.865 2.823; C 1.282 -0.084 2.630; C 2.153 -0.799 1.785; H 1.966 -2.807 0.850; H -0.417 -2.889 2.077; H -0.714 -0.613 3.459; H 1.486 0.875 3.087; H 3.138 -0.480 1.471"}}, {"species": "H2O", "name": "water", "formula": "H2O", "smiles": "O", "spin": "singlet"}, {"species": "BaCp(OH)", "name": "(cyclopentadienyl)(hydroxo)barium", "formula": "C5H6BaO", "spin": "singlet", "starts_relaxed": {"by the learned potential": 32, "by DFT, until clearly higher": 2}, "in_PBE0-D3(BJ)": {"bonds_to_the_centre": [{"ligand": "Cp", "count": 1, "binds": "by 5 of its 5 possible donor atoms", "distances_Å": {"Ba–C": [2.923, 2.947, 2.959, 3.002, 3.01]}, "sum_of_those_bonds'_orders": 0.33, "ligand's_intrinsic_charge_e": -0.96}, {"ligand": "OH", "count": 1, "distances_Å": {"Ba–O": 2.254}, "bond_order": 0.34, "relaxed_force_constant_N_per_m": 176, "ligand's_intrinsic_charge_e": -0.98}], "angles_degrees": {"Cp–Ba–O": [147]}, "centre's_charge_e": {"intrinsic": 1.95, "Bader": 1.56}, "dipole_moment_D": 3.52, "highest_filled_level_eV": -5.88, "orbital_gap_eV": 4.85, "zero_point_energy_kJ_per_mol": 247.8, "entropy_at_298_K_J_per_mol_K": 393, "strongest_harmonic_infrared_bands_[cm⁻¹,km/mol]": [[394, 270], [462, 228], [758, 37], [767, 175], [1034, 50]], "atoms_Å": "Ba 0.000 0.000 0.000; C -0.838 -2.599 -1.108; C 0.195 -2.160 -1.961; C -0.305 -1.092 -2.734; C -1.647 -0.876 -2.362; C -1.976 -1.806 -1.358; H -0.783 -3.435 -0.423; H 1.181 -2.595 -2.040; H 0.231 -0.569 -3.515; H -2.320 -0.153 -2.805; H -2.947 -1.924 -0.895; O 1.709 0.569 1.355; H 2.469 0.756 1.902"}}, {"species": "CpH", "name": "cyclopentadiene", "formula": "C5H6", "smiles": "C1=CCC=C1", "spin": "singlet"}], "run_times": ["search over shapes, conformers and spins, with the learned potential OrbMol-v2, 4 runs (3 to 21 atoms): 13 to 83 s each on 4 vCPUs (AMD EPYC, Intel Xeon).", "PBE0-D3(BJ) relaxations and vibrations, in the DFT code (21 atoms): 185 s on 16 vCPUs (AMD EPYC).", "single points in four functionals, with PBE0's charges and bond orders, in the DFT code, 2 runs (21 to 24 atoms): 146 to 168 s each on 16 vCPUs (AMD EPYC).", "PBE0-D3(BJ) relaxations and vibrations, in the DFT code, 2 runs (3 to 11 atoms): 7 to 23 s each on 4 vCPUs (AMD EPYC).", "single points in four functionals, with PBE0's charges and bond orders, in the DFT code, 2 runs (3 to 11 atoms): 13 to 40 s each on 4 vCPUs (AMD EPYC).", "PBE0-D3(BJ) relaxations and vibrations, in the DFT code (13 atoms): 248 s on 8 vCPUs (AMD EPYC).", "single points in four functionals, with PBE0's charges and bond orders, in the DFT code (13 atoms): 117 s on 8 vCPUs (AMD EPYC).", "PBE0 single points without and with spin–orbit coupling, in the DFT code, 2 runs (21 to 24 atoms): 22 to 23 s each on 8 vCPUs (AMD EPYC).", "CCSD(T) in a triple-zeta basis, and MP2 in a quadruple-zeta one, in the DFT code, 2 runs (21 to 24 atoms): 29 to 45 s each on one H200.", "PBE0 single points without and with spin–orbit coupling, in the DFT code, 3 runs (3 to 13 atoms): 3 to 14 s each on 4 vCPUs (AMD EPYC).", "CCSD(T) in a triple-zeta basis, and MP2 in a quadruple-zeta one, in the DFT code (3 atoms): 3 s on 4 vCPUs (AMD EPYC).", "CCSD(T) in a triple-zeta basis, and MP2 in a quadruple-zeta one, in the DFT code (13 atoms): 183 s on 16 vCPUs (AMD EPYC).", "CCSD(T) in a triple-zeta basis, and MP2 in a quadruple-zeta one, in the DFT code (11 atoms): 24 s on 8 vCPUs (AMD EPYC).", "search for the saddle point, with the learned potential OrbMol-v2 (24 atoms): 286 s on 4 vCPUs (Intel Xeon).", "PBE0-D3(BJ) saddle search and vibrations, in the DFT code (24 atoms): 169 s on 16 vCPUs (AMD EPYC)."]}